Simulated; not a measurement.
{"material": "amorphous Si₉₅P₅ oxide", "nominal_atomic_percent": {"O": 66.94, "P": 1.65, "Si": 31.4}, "how_its_cells_were_made": "The learned potential PET-MAD-S 1.6 cooled 6 melts of about 100 atoms (starting temperature 4200 to 4500 K) at 93 to 99 K/ps, with its pressure corrected to DFT's, to 45% of their starting temperature, and then to 300 K in a few ps. VASP, in r²SCAN+rVV10 without spin, then relaxed each glass's atoms and volume at 0 K. Springs kept the hot anions from pairing. So fast a quench leaves more disorder than a real glass has, and the composition may really crystallise or unmix.", "cell": "Number 1 of 6. One cell's values scatter about the glass's.", "atoms_in_the_cell": {"O": 67, "P": 2, "Si": 31}, "structure": {"method": "A learned potential's quench, last relaxed in r²SCAN+rVV10 by our DFT code.", "cubic_cell_side_angstrom": 11.619, "positions_angstrom": {"O": [[6.54, 9.53, 9.4], [10.53, 11.0, 3.72], [10.34, 3.7, 9.59], [7.29, 7.41, 10.8], [6.91, 5.72, 1.17], [6.28, 1.88, 3.71], [6.43, 0.56, 9.53], [4.86, 0.08, 4.81], [5.54, 10.99, 7.42], [9.77, 0.45, 11.3], [8.22, 8.6, 4.82], [8.28, 4.99, 10.67], [5.78, 3.84, 8.27], [8.04, 2.51, 9.98], [11.3, 1.73, 4.9], [5.63, 9.31, 5.39], [1.45, 3.56, 5.36], [9.65, 3.14, 0.39], [2.8, 1.39, 6.1], [3.46, 3.81, 7.06], [4.72, 7.87, 10.21], [5.78, 11.38, 2.2], [8.24, 4.39, 7.15], [11.46, 2.9, 7.33], [3.39, 3.35, 9.65], [4.3, 10.75, 9.84], [10.64, 10.1, 1.27], [1.13, 4.55, 8.94], [7.31, 6.43, 3.68], [2.5, 5.0, 2.11], [10.34, 4.11, 5.35], [9.06, 6.37, 5.66], [10.61, 5.38, 7.58], [8.93, 0.33, 8.72], [2.01, 0.02, 10.75], [3.24, 10.55, 6.41], [9.84, 1.94, 2.77], [2.22, 6.92, 10.26], [7.36, 1.96, 7.47], [3.09, 9.77, 0.5], [2.69, 7.55, 1.78], [1.19, 9.58, 2.46], [5.88, 9.35, 0.35], [4.03, 5.87, 0.12], [0.48, 0.57, 2.44], [11.43, 11.49, 9.24], [0.09, 5.93, 1.52], [9.5, 9.89, 10.46], [4.12, 5.68, 8.98], [1.53, 4.21, 11.48], [2.14, 9.28, 9.67], [7.29, 11.05, 4.31], [0.23, 3.4, 1.97], [4.82, 6.42, 2.59], [2.18, 0.35, 8.19], [0.89, 8.46, 0.05], [9.31, 6.72, 0.75], [1.04, 2.16, 9.86], [6.27, 3.61, 5.69], [9.61, 4.65, 2.46], [6.58, 9.02, 2.85], [8.06, 10.49, 1.15], [3.99, 3.12, 4.55], [5.98, 4.26, 3.14], [9.88, 7.11, 3.26], [0.03, 7.83, 9.34], [0.86, 11.29, 6.1]], "P": [[1.2, 8.1, 10.15], [2.15, 0.06, 6.64]], "Si": [[7.7, 1.35, 8.93], [3.81, 6.56, 10.29], [6.29, 5.74, 2.65], [10.16, 6.12, 2.0], [11.29, 4.15, 8.38], [9.53, 5.06, 6.42], [9.08, 3.58, 10.58], [6.05, 0.32, 3.72], [1.96, 8.85, 1.24], [11.55, 3.07, 5.71], [9.43, 10.59, 0.34], [2.92, 2.99, 5.77], [6.91, 3.48, 7.15], [6.15, 8.52, 10.61], [6.94, 9.45, 4.39], [10.92, 0.98, 3.54], [4.2, 4.15, 8.47], [7.95, 6.21, 0.03], [2.96, 10.35, 10.61], [3.53, 6.19, 1.65], [4.83, 10.61, 6.01], [11.57, 10.62, 2.47], [8.64, 7.12, 4.32], [6.57, 10.07, 1.61], [1.21, 0.62, 9.48], [1.1, 4.63, 1.37], [5.68, 10.85, 9.02], [5.59, 3.22, 4.29], [1.81, 3.57, 10.04], [9.94, 11.34, 9.81], [10.21, 3.24, 1.89]]}}, "density": {"method": "The volume that VASP's r²SCAN+rVV10 gave after the learned potential's quench.", "known_error": "It was 4% from the measured density (root mean square) in 45 oxide glasses and dense films.", "g_per_cm3": 2.12}, "thermal_conductivity": {"method": "Calculated by the harmonic theory of Allen and Feldman, in r²SCAN+rVV10 without spin, by our plane-wave PAW DFT code. That relaxed the cell's atoms again at its volume, to 0.003 eV/Å, and found its force constants by perturbation theory, at 500 eV and Γ. They were interpolated to 4×4×4 wavevectors, with the long-ranged forces of the Born charges. A mode's diffusivity sums its couplings to the others by the heat flux, and we gave that sum's delta function a Gaussian's standard deviation of 1.5 meV, which is four spacings of the lower half of the modes. The modes have Bose–Einstein statistics, and the structure is frozen at every temperature. Anharmonicity, the long free paths of sound waves, any electrons' heat and a film's interfaces are left out.", "known_error": "It usually reads low, and it failed its check on films. For about 55 bulk oxide glasses at room temperature, it gave a median 0.8 of the measured value, and 0.65 to 1.1 for eight in ten. About a quarter of those were measured as diffusivities, which we multiplied by our own heat capacities. For 19 oxide and nitride films the median was 0.8 too, but that range was 0.5 to 1.6, and it predicted the changes between one laboratory's films no better than assuming none. In–Zn and In–Ga–Zn oxides read 0.45 to 0.75, and no oxide of Hf or Zr could be checked. Other temperatures are nearly unchecked, and the cold values can be much lower still, as Si₃N₄'s was at 100 K.", "at_300_k_w_per_m_k": 0.832, "along_x_y_and_z_at_300_k_w_per_m_k": [0.911, 0.74, 0.844], "by_temperature_w_per_m_k": {"100 K": 0.426, "150 K": 0.582, "200 K": 0.691, "250 K": 0.771, "300 K": 0.832, "400 K": 0.917, "500 K": 0.972, "600 K": 1.01}}, "dielectric_response": {"method": "Perturbation theory in r²SCAN+rVV10 by our DFT code, on a shifted 2×2×2 mesh, with the ions' part from the harmonic modes at Γ. One soft mode can dominate that part in a cell.", "known_error": "These weren't themselves checked against measurements. In 356 oxide cells both constants were a median 2% above those of a method in VASP, whose static constant erred by about 25% against measured oxides. That one was 1.6 to 1.8 times too high for five of nine films with much La or Zr, and only 0.4 to 0.6 of the four highest measured constants, those of Nb₂O₅, SrTa₂O₆, LaLuO₃ and a bismuth borate.", "electronic_dielectric_constant": 2.07, "static_dielectric_constant": 3.58, "mean_born_charges_e": {"O": -1.55, "P": 3.2, "Si": 3.14}}, "run_times": ["r²SCAN+rVV10 relaxation, perturbation theory with a field and Allen–Feldman sums in our DFT code (100 atoms): 446 s on 16 vCPUs (AMD EPYC)."]}